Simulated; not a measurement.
{"case": "Sb in place of Si at the interface of SiO₂ on Si(111), abrupt model", "method": "The results below are calculated by density functional theory, and not measured. Each follows the name of its functional. The learned potential PET-MAD relaxed 266 starting structures. From its lowest, undistorted sites and displacements of the best, r²SCAN in our DFT code (PAW, 500 eV, Gaussian smearing of 0.1 eV) relaxed 35 to 0.02 eV/Å on a shifted 3×3 k-mesh, and gave the listed sites' values on 6×6. The slab has a dipole correction. Its two ends are held, at the distance that PET-MAD's relaxation or else the clean cell gave, unless r²SCAN's stress across it was over 0.3 GPa and so reset that. HSE06, also in our DFT code, ran on the whole cell at r²SCAN's structures. Its value is its difference from r²SCAN on 3×3, added to r²SCAN's. Taking that on 2×2 instead moves the energies and shifts that are given by up to 0.09 eV. For the lower density, only each region's lowest site, and any undistorted rival of a distorted one, were relaxed again by r²SCAN in a wider cell, with spin where they had it and values on 3×3. The meshes leave a change of under about 0.03 eV between the densities unresolved. A site has spin only where a moment is given, but HSE06 also allows it on the others that have no wide gap. Nothing has spin–orbit coupling.", "check_against_measurements": "This method failed its check against measurements: at Si/SiO₂, r²SCAN missed six segregation energies from silicon's interior by 0.46 eV (root mean square), binding all five donors and acceptors 0.4 to 0.5 eV too weakly, and HSE06 did no better. Four energies that involve the oxide's interior put the dopant 2.5 to 4.6 eV too high there, and five potential steps missed measured changes in the band offset, mostly at unknown densities of dopant, by 1.06 eV, against 0.64 eV for guessing no change. No measurement tested the offsets themselves, which site is lowest, or any interface but SiO₂ on Si and on SiC.", "numerical_checks": "In 13 cases at insulators, r²SCAN single points in VASP came within 0.06 eV of our DFT code's for one segregation energy each and any shift, and a finer k-mesh moved those by up to 0.03 eV. A longer search found one lower site for that energy, of N by 0.18 eV, and a form of Se in Si that only a dense sheet can take.", "limits": "This is one ordered interface at 0 K, with one dopant atom in each cell. It has no steps, dislocations, vacancies, clusters or second phases, which can dominate a real sample, and nothing tests whether so much of the dopant would dissolve.", "interface": "Calculated figures here are r²SCAN's, unless another method is named. The slab has 30 Å of Si(111), at r²SCAN's lattice constant (a = 5.444 Å), under 14 Å of SiO₂. The oxide is one small network of SiO₄ tetrahedra, of about 2.4 g/cm³ on average, which stands in for the glass but repeats with the cell. The middle of its widest cage is about 2.8 Å from the nearest atom. No bond dangles, and hydrogen closes both outer faces. The cell has four Si atoms that bond both to O and to the semiconductor, with which they are counted. They lie in one plane, and each has one O neighbour. It is from 256 networks that were annealed by switching bonds under a model of springs. Of the denser ones with this bonding, the learned potential PET-MAD picked and annealed four of low energy, and r²SCAN's energies chose among those. A real interface has many local structures, and this is only one. It was relaxed in r²SCAN with its top free, and its outer atoms at both ends are held from then on. Two dozen coolings of 3 ps with PET-MAD, which began at 700 to 1900 K, reached no lower structure (by more than 0.015 eV, once r²SCAN had relaxed the nearest).", "definitions": "The segregation energy is that of the cell with Sb on the lowest site found at the interface, less that with it on the lowest found in one side's interior, both in place of Si. It is negative where the dopant prefers the interface, which reaches from about 4.3 Å under the boundary to 2.9 Å over it. The boundary is the height at which Si, below, meets SiO₂. The energies in sites count from that lowest site at the interface. Every cell is neutral and has one dopant, so in an interior too the dopants form a sheet. Its carriers can pass to the other side, 1 to 2 nm away, so that reference isn't a bulk crystal's at a set Fermi level. The shift, or potential step, is the rise that the dopant gives to the bands of SiO₂ against those of Si, from the electrostatic potential at each side's deep atoms. Sb was also tried in place of O or as an interstitial, with DFT only where the potential put that near the lowest. Sites that replace different atoms are compared at the chemical potentials that the crystals Si and SiO₂ set, which is the oxygen-poor limit, with silica or germania in the quartz form.", "warnings": ["Some of these results are doubtful; see the notes after them."], "dopant_density_in_1e14_per_cm2": 1.95, "segregation_energy_eV": {"from the interior of Si": {"r2SCAN": -0.04, "HSE06": -0.02}, "from the interior of SiO₂": {"r2SCAN": null, "HSE06": null}}, "potential_step_eV": {"r2SCAN": -0.55, "HSE06": -0.58}, "lowest_site_at_the_interface": {"relaxed_in": "r2SCAN", "place": "the third atomic layer of Si", "sort": "in place of Si", "height_over_the_boundary_A": -3.8, "neighbours": "4 Si at 2.57 to 2.65 Å", "replaces_atom": 11}, "partition_energy_eV": {"inside SiO₂ less inside Si": {"r2SCAN": null, "HSE06": null}}, "at_a_lower_density_in_r2SCAN": {"dopant_density_in_1e14_per_cm2": 0.65, "segregation_energy_eV": {"from the interior of Si": -0.07, "from the interior of SiO₂": null}, "potential_step_eV": -0.36, "neighbours_at_the_interface": "4 Si at 2.57 to 2.63 Å"}, "sites": [{"relaxed_in": "r2SCAN", "place": "the interior of Si", "sort": "in place of Si", "height_over_the_boundary_A": -13.3, "neighbours": "4 Si at 2.55 to 2.58 Å", "replaces_atom": 33, "counts_as_the_interface": false, "energy_eV": {"r2SCAN": 0.04, "HSE06": 0.02}}, {"relaxed_in": "r2SCAN", "place": "the sixth atomic layer of Si", "sort": "in place of Si", "height_over_the_boundary_A": -7.8, "neighbours": "4 Si at 2.56 to 2.60 Å", "replaces_atom": 22, "counts_as_the_interface": false, "energy_eV": {"r2SCAN": 0.03}, "raises_the_upper_ends_levels_against_the_lowers_by_eV": {"r2SCAN": -0.29}}, {"relaxed_in": "r2SCAN", "place": "the third atomic layer of Si", "sort": "in place of Si", "height_over_the_boundary_A": -3.9, "neighbours": "4 Si at 2.56 to 2.58 Å", "replaces_atom": 10, "counts_as_the_interface": true, "energy_eV": {"r2SCAN": 0.13}, "potential_step_eV": {"r2SCAN": -0.58}}, {"relaxed_in": "r2SCAN", "place": "the third atomic layer of Si", "sort": "in place of Si", "height_over_the_boundary_A": -3.8, "neighbours": "4 Si at 2.57 to 2.65 Å", "replaces_atom": 11, "counts_as_the_interface": true, "energy_eV": {"r2SCAN": 0.0, "HSE06": 0.0}, "potential_step_eV": {"r2SCAN": -0.55, "HSE06": -0.58}}, {"relaxed_in": "r2SCAN", "place": "the second atomic layer of Si", "sort": "in place of Si", "height_over_the_boundary_A": -1.5, "neighbours": "4 Si at 2.55 to 2.58 Å", "replaces_atom": 6, "counts_as_the_interface": true, "energy_eV": {"r2SCAN": 0.15}, "potential_step_eV": {"r2SCAN": -0.94}}, {"relaxed_in": "r2SCAN", "place": "the second atomic layer of Si", "sort": "in place of Si", "height_over_the_boundary_A": -1.4, "neighbours": "4 Si at 2.54 to 2.64 Å", "replaces_atom": 7, "counts_as_the_interface": true, "energy_eV": {"r2SCAN": 0.04, "HSE06": 0.04}, "potential_step_eV": {"r2SCAN": -0.86, "HSE06": -0.88}}, {"relaxed_in": "r2SCAN", "place": "the first atomic layer of Si", "sort": "in place of Si", "height_over_the_boundary_A": -0.5, "neighbours": "1 O at 2.05 Å and 3 Si at 2.57 to 2.62 Å", "replaces_atom": 3, "moment_muB": {"r2SCAN": 1.0}, "counts_as_the_interface": true, "energy_eV": {"r2SCAN": 1.14}, "potential_step_eV": {"r2SCAN": 0.35}}, {"relaxed_in": "r2SCAN", "place": "the interface", "sort": "in place of O", "height_over_the_boundary_A": 1.3, "neighbours": "2 Si at 2.51 to 2.55 Å", "replaces_atom": 125, "moved_off_that_site_A": 1.1, "moment_muB": {"r2SCAN": 1.0}, "counts_as_the_interface": true, "energy_eV": {"r2SCAN": 0.01}, "potential_step_eV": {"r2SCAN": -0.19}}, {"relaxed_in": "r2SCAN", "place": "the interior of SiO₂", "sort": "in place of Si", "height_over_the_boundary_A": 6.5, "neighbours": "4 O at 1.90 to 2.03 Å", "replaces_atom": 99, "moment_muB": {"r2SCAN": 1.0}, "counts_as_the_interface": false, "energy_eV": {"r2SCAN": 5.79}, "raises_the_upper_ends_levels_against_the_lowers_by_eV": {"r2SCAN": 0.18}}, {"relaxed_in": "r2SCAN", "place": "the interior of SiO₂", "sort": "in place of Si", "height_over_the_boundary_A": 6.9, "neighbours": "4 O at 1.90 to 2.02 Å", "replaces_atom": 86, "largest_move_of_another_atom_A": 0.6, "moment_muB": {"r2SCAN": 1.0}, "counts_as_the_interface": false, "energy_eV": {"r2SCAN": 5.49, "HSE06": 5.54}}, {"relaxed_in": "r2SCAN", "place": "the interior of SiO₂", "sort": "in place of O", "height_over_the_boundary_A": 9.0, "neighbours": "2 Si at 2.50 to 2.53 Å", "replaces_atom": 108, "moved_off_that_site_A": 1.5, "largest_move_of_another_atom_A": 0.6, "moment_muB": {"r2SCAN": 1.0}, "counts_as_the_interface": false, "energy_eV": {"r2SCAN": 1.4}, "raises_the_upper_ends_levels_against_the_lowers_by_eV": {"r2SCAN": -0.19}}, {"relaxed_in": "r2SCAN", "place": "the interior of SiO₂", "sort": "in place of O", "height_over_the_boundary_A": 9.1, "neighbours": "2 Si at 2.51 to 2.52 Å", "replaces_atom": 114, "moved_off_that_site_A": 1.4, "largest_move_of_another_atom_A": 0.8, "moment_muB": {"r2SCAN": 1.0}, "counts_as_the_interface": false, "energy_eV": {"r2SCAN": 1.33}, "raises_the_upper_ends_levels_against_the_lowers_by_eV": {"r2SCAN": -0.33}}], "change_in_an_electrons_potential_energy": {"about": "In r²SCAN, with the dopant on that lowest site: the median over the other atoms in slices of 4 Å, against the deep atoms of Si.", "height_over_the_boundary_A": [-29, -26, -22, -18, -14, -11, -6, -2, 2, 6, 10, 13], "eV": [0.01, 0.01, 0.01, -0.01, -0.06, -0.12, -0.33, -0.55, -0.54, -0.55, -0.55, -0.55]}, "why_null": ["For r²SCAN's segregation energy from SiO₂, HSE06's segregation energy from SiO₂, r²SCAN's partition energy, HSE06's partition energy and the lower density's energy from SiO₂: such values for the interior of SiO₂ missed measurements by 2.5 eV or more, so the calculated energies in the oxide are given only in sites."], "structures": {"about": "Cartesian positions in Å, both relaxed in r²SCAN. The doped one has the lowest site at the interface, and began from PET-MAD's relaxed structure. Atoms count from 1.", "cell": [[7.6995, 0.0, 0.0], [-3.8497, 6.668, 0.0], [0.0, 0.0, 59.3645]], "boundary_z": 37.83, "held_atoms": [73, 74, 75, 76, 77, 78, 79, 80, 81, 82, 83, 84, 85, 87, 95, 97, 102, 103, 104, 105, 106, 133, 135, 136, 137], "clean": ["Si -0.003 0.026 36.989", "Si 1.909 3.301 36.971", "Si -1.857 3.451 37.050", "Si -0.095 6.568 37.022", "Si 0.038 4.425 36.076", "Si 3.847 4.451 36.265", "Si 5.708 1.147 36.424", "Si 1.915 1.099 36.168", "Si 0.008 4.441 33.764", "Si 3.843 4.448 33.896", "Si 5.740 1.131 33.997", "Si 1.921 1.112 33.829", "Si 3.852 2.231 33.096", "Si 1.938 5.596 33.103", "Si -1.942 5.554 33.063", "Si -0.036 2.196 33.088", "Si 3.852 2.227 30.738", "Si 1.931 5.580 30.741", "Si -1.939 5.557 30.711", "Si -0.023 2.209 30.729", "Si 7.694 0.002 29.917", "Si 1.913 3.341 29.978", "Si 5.767 3.334 29.932", "Si 3.845 0.005 29.950", "Si 7.693 0.003 27.568", "Si 1.916 3.339 27.609", "Si 5.768 3.335 27.578", "Si 3.845 0.004 27.591", "Si -0.004 4.449 26.805", "Si 3.838 4.444 26.799", "Si 5.766 1.114 26.792", "Si 1.921 1.120 26.804", "Si -0.004 4.448 24.446", "Si 3.841 4.445 24.442", "Si 5.767 1.114 24.437", "Si 1.921 1.117 24.445", "Si 3.843 2.225 23.651", "Si 1.918 5.559 23.653", "Si -1.931 5.560 23.663", "Si -0.005 2.226 23.657", "Si 3.845 2.225 21.294", "Si 1.920 5.558 21.296", "Si -1.930 5.559 21.303", "Si -0.004 2.225 21.299", "Si -0.004 0.002 20.513", "Si 1.919 3.336 20.510", "Si -1.929 3.337 20.513", "Si 3.844 0.002 20.512", "Si -0.003 0.002 18.155", "Si 1.921 3.336 18.153", "Si -1.928 3.336 18.155", "Si 3.845 0.001 18.154", "Si -0.004 4.447 17.367", "Si 3.846 4.447 17.368", "Si 5.771 1.113 17.369", "Si 1.921 1.113 17.367", "Si -0.003 4.447 15.009", "Si 3.847 4.447 15.010", "Si 5.772 1.113 15.011", "Si 1.922 1.113 15.010", "Si 3.847 2.224 14.224", "Si 1.922 5.558 14.224", "Si -1.928 5.558 14.223", "Si -0.003 2.224 14.224", "Si 3.848 2.223 11.867", "Si 1.923 5.558 11.867", "Si -1.927 5.557 11.866", "Si -0.002 2.223 11.867", "Si 7.698 0.001 11.080", "Si 1.923 3.335 11.080", "Si 5.773 3.335 11.080", "Si 3.848 0.001 11.080", "Si 0.000 0.000 8.728", "Si 1.925 3.334 8.728", "Si -1.925 3.334 8.728", "Si 3.850 0.000 8.728", "Si 0.000 4.445 7.942", "Si 3.850 4.445 7.942", "Si 5.775 1.111 7.942", "Si 1.925 1.111 7.942", "H 0.000 4.445 6.457", "H 3.850 4.445 6.457", "H 5.775 1.111 6.457", "H 1.925 1.111 6.457", "Si 2.287 1.168 51.659", "Si 2.491 3.436 44.731", "Si 1.581 5.508 50.801", "Si 3.311 1.171 46.487", "Si -0.495 3.458 43.922", "Si 3.984 6.159 40.111", "Si -1.504 6.296 43.937", "Si 6.313 1.844 46.240", "Si -1.431 3.344 48.886", "Si 3.271 2.044 42.216", "Si -0.104 3.111 51.699", "Si 1.782 3.826 40.104", "Si 3.868 3.603 50.452", "Si -0.815 6.386 49.168", "Si 3.232 6.323 44.504", "Si -0.975 5.029 39.561", "Si 6.200 1.301 42.102", "H -1.187 3.105 52.683", "H 4.755 4.374 51.335", "H 2.774 0.407 52.812", "H 2.295 6.449 51.670", "O 2.065 0.166 50.391", "O 0.715 6.342 49.714", "O -0.356 0.714 45.705", "O -2.202 5.630 40.468", "O 1.002 3.012 44.299", "O 2.234 2.674 41.144", "O 4.702 1.626 41.550", "O -0.373 6.230 38.627", "O 2.866 2.672 46.100", "O 1.775 3.212 38.610", "O 2.524 5.002 45.069", "O -0.909 2.472 47.642", "O 3.476 3.057 43.483", "O 0.186 0.079 38.617", "O 0.293 4.436 40.406", "O 2.616 4.533 50.013", "O 2.847 0.781 47.976", "O -1.190 4.918 48.621", "O -3.062 5.897 43.852", "O -1.621 3.825 38.657", "O -0.893 2.714 42.561", "O -0.567 5.029 43.649", "O 2.921 4.956 40.202", "O 2.675 0.153 45.421", "O 4.912 1.086 46.415", "O 6.100 0.307 43.385", "O -1.481 3.035 45.142", "O 0.621 4.569 51.729", "O 2.603 0.710 42.792", "O 3.382 2.294 51.261", "O 0.907 1.902 52.067", "O -0.637 2.844 50.195", "O 4.677 3.134 49.123", "O 7.243 0.670 41.044"], "doped": ["Si 0.024 0.005 37.005", "Si 1.909 3.302 36.948", "Si -1.866 3.467 37.064", "Si -0.124 6.557 37.043", "Si 0.032 4.424 36.064", "Si 3.843 4.446 36.230", "Si 5.702 1.139 36.639", "Si 1.911 1.102 36.140", "Si -0.012 4.448 33.747", "Si 3.865 4.449 33.860", "Sb 5.755 1.119 33.993", "Si 1.927 1.085 33.798", "Si 3.716 2.305 32.963", "Si 1.937 5.418 32.965", "Si -1.945 5.550 32.993", "Si 0.115 2.279 32.951", "Si 3.844 2.227 30.618", "Si 1.930 5.558 30.619", "Si -1.937 5.553 30.634", "Si -0.006 2.215 30.608", "Si 7.697 -0.003 29.835", "Si 1.917 3.337 29.835", "Si 5.768 3.337 29.845", "Si 3.840 -0.002 29.862", "Si 7.692 0.000 27.479", "Si 1.918 3.336 27.472", "Si 5.766 3.336 27.487", "Si 3.841 0.001 27.499", "Si -0.012 4.450 26.706", "Si 3.842 4.447 26.698", "Si 5.762 1.113 26.708", "Si 1.918 1.112 26.702", "Si -0.010 4.450 24.346", "Si 3.841 4.448 24.342", "Si 5.764 1.114 24.348", "Si 1.917 1.113 24.345", "Si 3.840 2.226 23.560", "Si 1.915 5.561 23.562", "Si -1.934 5.560 23.556", "Si -0.011 2.226 23.565", "Si 3.840 2.226 21.201", "Si 1.915 5.561 21.203", "Si -1.934 5.560 21.199", "Si -0.010 2.226 21.205", "Si -0.010 0.005 20.417", "Si 1.914 3.338 20.417", "Si -1.935 3.338 20.416", "Si 3.840 0.004 20.415", "Si -0.009 0.004 18.058", "Si 1.916 3.338 18.059", "Si -1.933 3.337 18.057", "Si 3.841 0.004 18.057", "Si -0.009 4.449 17.271", "Si 3.841 4.449 17.272", "Si 5.766 1.115 17.270", "Si 1.916 1.115 17.271", "Si -0.007 4.448 14.912", "Si 3.843 4.448 14.913", "Si 5.768 1.114 14.912", "Si 1.918 1.114 14.913", "Si 3.843 2.226 14.126", "Si 1.918 5.560 14.125", "Si -1.932 5.560 14.126", "Si -0.007 2.226 14.125", "Si 3.845 2.225 11.768", "Si 1.921 5.559 11.768", "Si -1.929 5.559 11.768", "Si -0.004 2.225 11.767", "Si 7.695 0.002 10.980", "Si 1.921 3.336 10.980", "Si 5.770 3.336 10.980", "Si 3.846 0.002 10.980", "Si 0.000 0.000 8.627", "Si 1.925 3.334 8.627", "Si -1.925 3.334 8.627", "Si 3.850 0.000 8.627", "Si 0.000 4.445 7.841", "Si 3.850 4.445 7.841", "Si 5.775 1.111 7.841", "Si 1.925 1.111 7.841", "H 0.000 4.445 6.356", "H 3.850 4.445 6.356", "H 5.775 1.111 6.356", "H 1.925 1.111 6.356", "Si 2.287 1.168 51.659", "Si 2.501 3.432 44.717", "Si 1.581 5.508 50.801", "Si 3.318 1.163 46.481", "Si -0.487 3.451 43.912", "Si 4.010 6.133 40.129", "Si -1.493 6.289 43.934", "Si 6.320 1.841 46.236", "Si -1.430 3.344 48.884", "Si 3.282 2.039 42.203", "Si -0.104 3.111 51.699", "Si 1.794 3.813 40.090", "Si 3.868 3.603 50.452", "Si -0.814 6.387 49.166", "Si 3.242 6.319 44.497", "Si -0.979 5.021 39.586", "Si 6.211 1.292 42.090", "H -1.187 3.105 52.683", "H 4.755 4.374 51.335", "H 2.774 0.407 52.812", "H 2.295 6.449 51.670", "O 2.065 0.166 50.391", "O 0.715 6.343 49.714", "O -0.351 0.710 45.699", "O -2.188 5.599 40.532", "O 1.011 3.007 44.289", "O 2.246 2.652 41.121", "O 4.712 1.617 41.540", "O -0.409 6.229 38.646", "O 2.877 2.661 46.082", "O 1.789 3.216 38.589", "O 2.535 4.997 45.063", "O -0.907 2.472 47.639", "O 3.482 3.064 43.462", "O 0.291 0.010 38.623", "O 0.305 4.419 40.399", "O 2.615 4.533 50.013", "O 2.850 0.781 47.973", "O -1.189 4.918 48.620", "O -3.051 5.895 43.847", "O -1.643 3.840 38.670", "O -0.882 2.703 42.552", "O -0.561 5.021 43.637", "O 2.929 4.947 40.206", "O 2.687 0.135 45.422", "O 4.920 1.081 46.413", "O 6.113 0.297 43.372", "O -1.473 3.029 45.134", "O 0.621 4.569 51.729", "O 2.618 0.710 42.797", "O 3.382 2.294 51.261", "O 0.907 1.902 52.067", "O -0.637 2.844 50.195", "O 4.678 3.134 49.123", "O 7.249 0.666 41.022"]}, "notes_on_the_results": {"warnings": ["In r²SCAN a site in the second atomic layer of Si is only 0.04 eV over the interface's lowest and gives a shift of −0.86 eV, so the shift hangs on which is taken.", "The doped cell has a partly filled band. So its step includes the band bending in Si by any carriers that balance the dopant's charge, and isn't a change in the band offset."]}, "run_times": ["r²SCAN relaxation in our DFT code, 45 runs (139 atoms): 63 to 782 s each on 16 vCPUs (AMD EPYC, Intel Xeon).", "search of the dopant's sites with the learned potential PET-MAD (139 atoms): 410 s on 16 vCPUs (Intel Xeon).", "r²SCAN single point in our DFT code, 22 runs (2 to 139 atoms): 4 to 273 s each on 16 vCPUs (AMD EPYC, Intel Xeon).", "r²SCAN single point in our DFT code, 9 runs (139 to 417 atoms): 122 to 434 s each on 32 vCPUs (AMD EPYC).", "HSE06 single point in our DFT code, 6 runs (139 atoms): 91 to 216 s each on 16 vCPUs (AMD EPYC).", "HSE06 single point in our DFT code, 4 runs (139 atoms): 194 to 240 s each on 32 vCPUs (AMD EPYC).", "r²SCAN relaxation in our DFT code, 5 runs (417 atoms): 116 to 1,412 s each on 32 vCPUs (AMD EPYC).", "r²SCAN single point in our DFT code, 2 runs (417 atoms): 521 to 678 s each on 60 vCPUs (AMD EPYC, Intel Xeon).", "r²SCAN band edges of a bulk crystal in our DFT code, 2 runs (2 atoms): 4 to 5 s each on 16 vCPUs (AMD EPYC).", "HSE06 band edges of a bulk crystal in our DFT code (2 atoms): 6 s on 16 vCPUs (AMD EPYC)."]}